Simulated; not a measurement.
{"formula": "KDyS2", "space_group": "R-3m", "property": "point defect", "of": {"defect": "interstitial S"}, "method": {"name": "r²SCAN+rVV10 supercell at one k-point, searched from several starting structures in PBEsol, corrected for its size, and set against HSE06's band edges", "program": "VASP 6.6.1, with our DFT code for the band edges and the permittivity, and pydefect 0.10.1 for the correction"}, "notes": ["Charges from +4 to −2 were calculated, in a supercell of 48 atoms whose images lie 11.1 Å apart. There, at one mean-value k-point, away from Γ, VASP relaxed 23 defect structures with PBEsol, and then, with r²SCAN+rVV10, the best at each charge that the defect held. A relaxation stops, often at its first step in the second functional, once it is predicted to gain under 4 meV more in the first or 8 meV in the second, and that gain is counted. One that runs out of steps may have up to 50 meV left. The size correction (after Kumagai and Oba) uses a static permittivity of 6.9 to 13.2 by axis.", "The remaining notes are on the crystal's structure and ground state.", "Dy is calculated as trivalent, with its 4f electrons held in the core, so their moment and levels are left out. Its PAW file is pslibrary's, regenerated with an added f projector that was set by agreement with VASP.", "The gap in r²SCAN+rVV10 is usually too narrow, but the 4f levels that are left out, above all Pr's and Tb's, can really lie inside a wide gap, and make the real one narrower still."], "caution": "Some of these results are doubtful; see the notes after them.", "structure": {"cell": {"a": 4.016, "c": 21.791}, "sites": [["K", "3a", 0, 0, 0], ["Dy", "3b", 0, 0, 0.5], ["S", "6c", 0, 0, 0.2347]], "relaxed_in": "r²SCAN+rVV10", "starting_structure": "a measured one from the Crystallography Open Database"}, "values": {"host_band_gap_eV": 3.22, "stable_charges": [2, 1, 0, -2], "transition_levels": [{"charges": "+2/+1", "above_valence_band_eV": 0.38, "below_conduction_band_eV": 2.84}, {"charges": "+1/0", "above_valence_band_eV": 0.46, "below_conduction_band_eV": 2.76}, {"charges": "0/-2", "above_valence_band_eV": 3.05, "below_conduction_band_eV": 0.16}], "formation_energy_with_fermi_level_at_valence_band_top_eV": {"+3": 1.34, "+2": 0.81, "+1": 1.19, "0": 1.65, "-2": 7.75}, "formation_energy_with_fermi_level_in_mid_gap_eV": 1.65, "growth_for_these_energies": {"favours_the_defect": "most", "chemical_potentials_from_elements_at_0_K_eV": {"S": 0.0}, "in_equilibrium_with": ["elemental S"]}, "opposite_growth": {"chemical_potentials_from_elements_at_0_K_eV": {"S": -4.16}, "in_equilibrium_with": ["elemental K", "solid DyS from the Materials Project"], "adds_to_formation_energy_eV": 4.16}, "unpaired_electrons": {"+2": 0, "+1": 1, "0": 0, "-2": 0}}, "ground_state": {"method": "r²SCAN+rVV10", "program": "our DFT code", "energy_above_hull_meV_per_atom": 0, "magnetic_order_without_4f_moments": "none"}, "notes_on_the_results": {"notes": ["Aligned by the mean electrostatic potential, HSE06's valence-band top lies 0.36 eV below r²SCAN+rVV10's, and its conduction-band bottom 0.22 eV above r²SCAN+rVV10's, whose gap is 2.64 eV with the supercell's settings. The 4f electrons of Dy are held in the core, so any band edge, level or trapping that they would bring is left out. Unless it is said below, a deep level stays put while those edges move, so its depth changes by that edge's shift.", "The level (0/−2) takes more than one electron at once (negative U), and there the charge −1 lies 0.47 eV higher with its hole self-trapped (and its self-interaction taken out).", "At a charge of −2, it has 3 Dy at 2.58 Å, 1 K at 2.69 Å and 3 S at 2.79 to 2.82 Å. At a charge of 0, it has 1 S at 2.07 Å, and one S atom has moved 1.1 Å away from it. At a charge of +1, with one unpaired electron and 59% of the atoms' spin on two S, it has 1 S at 2.02 Å, and one S atom has moved 1.0 Å away from it. At a charge of +2, it has 2 S at 2.09 Å.", "The following capture's numbers are only for information, and aren't settled, since one of its two states is never stable. At a charge of −1 the defect can capture an electron from the conduction-band bottom, which frees 0.63 eV. The atoms then move, by 3.5 amu^½ Å in mass-weighted distance, and give 0.79 eV to phonons, which is more than that, so it gives off no light. Of that relaxation, 0.17 eV is the correction for the cell's size, mostly for the ions' polarisation beyond it. The motion and its forces are only those within the cell. By the forces that set off that motion, the phonons' mean energy is 35 meV, and so the Huang–Rhys factor is 23. The two states' parabolas cross 0.01 eV up, which is the classical barrier to capture without light. Any error in HSE06's gap passes into these energies. This capture is at the level (−1/−2), 2.58 eV above the valence-band top and 0.63 eV below the conduction-band bottom. That isn't among the levels above, since the state at a charge of −1 misses being stable by 0.47 eV where it comes nearest. In that state the hole traps itself. It is shared by two S, which close from 2.79 to 2.45 Å and hold 26% and 20% of its orbital.", "That near the conduction-band bottom, and at so high a charge, (0/−2) may not lie in the gap at all, given the error of the correction for the cell's size.", "With the Fermi level at the valence-band top, the formation energy is 2.29 eV at a charge of +4 and 5.17 eV at −1. By these runs those charges are never stable, and in a larger cell the defect may not keep +4.", "The size correction reaches 2.1 eV, so the energy at a charge of +3 is less sure. The level (0/−2) lies inside r²SCAN's own conduction band, and would leave the gap if it moved with that edge to HSE06's. The charge +1 is stable by only 0.04 eV, which is within this method's error, so it may not be stable at all. Each charge's spin was chosen at a k-point that splits degenerate levels, and in PBEsol unless another came close there, so a higher one may be the true one. Only its likeliest places were calculated, so a lower one may have been missed. Only the nearest neighbours are listed, so longer bonds may be left out. HSE06 often makes so wide a gap too narrow, by a few tenths of an eV or, in the widest, by over 2 eV, so levels may lie further from one edge or both than is given, and one just inside the true gap may be missed. The edges' error also passes into the formation energies of charged states, and of those with a shallow or localised carrier.", "The remaining notes are on the crystal's structure and ground state.", "Learned potentials relaxed some other structures of this formula and put them higher, and DFT didn't calculate them, so one may still be lower."], "on_the_method": {"known_error": "This sort of defect wasn't checked systematically, but donors' levels deeper than 0.1 eV were 0.4 eV from measured ones on average, and anion vacancies' 0.6 eV; formation energies were 0.5 eV off for Schottky and Frenkel pairs, nearly all in halides, and a like calculation of neutral oxygen vacancies was 0.8 eV off."}}, "run_times": {"this_property": ["Our DFT code, r²SCAN single point, 2 runs (4 atoms): 6 s (108 k-points) and 8 s (400 k-points) on 4 vCPUs (AMD EPYC).", "Our DFT code, r²SCAN single point with band energies, 3 runs (4 atoms): from 6 s (108 k-points, bands at 8 k-points) to 8 s (108 k-points, bands at 68 k-points) on 4 vCPUs (AMD EPYC), summing to 20 s.", "Our DFT code, HSE06 single point (4 atoms, 108 k-points): 11 s on 16 vCPUs (AMD EPYC).", "Our DFT code, r²SCAN DFPT Γ-point phonons, permittivity and Born charges with their ground state (4 atoms, 108 k-points, 256-point k-mesh for the field's response in a reduced basis, 400-point k-mesh for the sum of the electric susceptibility): 2.8 min on 4 vCPUs (AMD EPYC).", "pydefect, finite-size charge corrections, 31 runs: 2 to 3 s each on 4 vCPUs (AMD EPYC), summing to 68 s.", "Its runs, timed or not, include those on the perfect crystal, and any on an element, but not those behind its hull of competing phases."]}}